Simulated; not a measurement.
{"formula": "Li2SrSnBr6", "space_group": "C2/c", "property": "electric field gradients and quadrupole couplings", "method": {"name": "r²SCAN+rVV10", "program": "dft", "known_error": "In our tests on 74 crystals, 83 quadrupole couplings of various elements lay typically 10% from the measured ones, and within 25% four times in five, though small ones can be far off."}, "notes": ["The gradients are for atoms at rest. Vzz is the tensor's principal value of largest size. A coupling is the size of eQVzz/h, for the isotope's tabulated quadrupole moment Q (Stone, IAEA, INDC(NDS)-0833, 2021). A site's number counts its element's sites in the structure's order.", "Spin–orbit coupling is left out, which can move the gradients at and beside Sn. In our tests it moved some heavy elements' by next to nothing, and Bi's in Bi₂Se₃ by over half.", "The remaining notes are on the crystal's structure and ground state.", "The gap of a halide in r²SCAN+rVV10 is typically 25 to 35% too narrow, by our tests.", "With spin–orbit coupling a gap in r²SCAN+rVV10 is usually too narrow, so it needn't be nearer the real one than the gap without."], "caution": "Some of these results are doubtful; see the notes after them.", "values": {"sites": {"Li": {"Vzz_1e21_V_per_m2": 0.04, "asymmetry": 0.7, "isotope": "7Li", "quadrupole_coupling_size_MHz": 0.039, "highest_NQR_line_MHz": 0.021}, "Sr": {"Vzz_1e21_V_per_m2": 1.66, "asymmetry": 0.52, "isotope": "87Sr", "quadrupole_coupling_size_MHz": 12.2, "highest_NQR_line_MHz": 1.99}, "Sn": {"Vzz_1e21_V_per_m2": 1.91, "asymmetry": 0.78}, "Br1": {"Vzz_1e21_V_per_m2": -2.72, "asymmetry": 0.76, "Vzz_axis": "along c", "isotope": "79Br", "quadrupole_coupling_size_MHz": 20.3, "highest_NQR_line_MHz": 11.1}, "Br2": {"Vzz_1e21_V_per_m2": 11.6, "asymmetry": 0.88, "Vzz_axis": "at 49° to its shortest bond (to Li)", "isotope": "79Br", "quadrupole_coupling_size_MHz": 86.2, "highest_NQR_line_MHz": 48.4}, "Br3": {"Vzz_1e21_V_per_m2": 17.9, "asymmetry": 0.84, "Vzz_axis": "towards a neighbouring Sn", "isotope": "79Br", "quadrupole_coupling_size_MHz": 134, "highest_NQR_line_MHz": 74.3}}}, "structure": {"cell": {"a": 13.033, "b": 12.995, "c": 7.563, "beta": 100.44}, "sites": [["Li", "8f", 0.174, 0.0838, 0.3143], ["Sr", "4e", 0, 0.4031, 0.25], ["Sn", "4e", 0, 0.7793, 0.25], ["Br", "8f", 0.1256, 0.4182, 0.6274], ["Br", "8f", 0.1281, 0.2379, 0.118], ["Br", "8f", 0.13, 0.0758, 0.6271]], "relaxed_in": "r²SCAN+rVV10", "starting_structure": "a calculated one from the Alexandria database"}, "ground_state": {"method": "r²SCAN+rVV10", "program": "dft", "energy_above_hull_meV_per_atom": 57, "magnetic_order": "none"}, "notes_on_the_results": {"notes": ["By Löwdin's projections, Br1's p orbital along the axis of Vzz holds 1.84 electrons, and the two across it 1.83 each on average; Br2's p orbital along the axis of Vzz holds 1.76 electrons, and the two across it 1.88 each on average; Br3's p orbital along the axis of Vzz holds 1.71 electrons, and the two across it 1.92 each on average. These counts move charge from anions to cations, so they compare only between sites with like neighbours, and to about 0.03 electron. In our tests such counts followed large changes of a gradient, but not always those of about 10%.", "Where the asymmetry is near 1, Vzz's sign and axis say little."]}, "run_times": {"this_property": ["r²SCAN+rVV10 single point with electric field gradients (20 atoms, 75 k-points): 17 s on 16 vCPUs (Intel Xeon).", "r²SCAN+rVV10 single point (20 atoms, 75 k-points): 24 s on 16 vCPUs (Intel Xeon).", "Together these used 11 vCPU-minutes."]}}